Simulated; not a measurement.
{"series": "on amorphous SiO₂ with 4.1 OH per nm²: HfCp(NMe₂)₃ loses one NMe₂ after another, the first as it arrives from the gas", "what_changes": "the number of ligands already lost", "about": "These values are gathered from the members' own records, and the series may have further members that aren't given here. A pair of members is compared in the methods that have both. The methods disagree on it if two put it in opposite orders, each by more than any stated margin, and it's otherwise too close to tell if one is within that margin. Signs are counted likewise. A percentage is null where the mean size is within the margin. Agreement between methods doesn't show that they're right.", "quantities": [{"quantity": "the barrier from the lowest earlier minimum on the surface to the saddle, in eV", "methods_and_checks": ["Plane-wave PAW DFT on slabs in the DFT code, with no zero-point terms. A learned potential proposed the structures, r²SCAN+rVV10 converged them, and any other method is a single point on those. This sort of step missed our check against measurements. Against 4 measured apparent activation energies, of silanes with silica's OH and of water with Al–CH₃, with zero-point terms added, r²SCAN+rVV10 was off by 0.27 eV on average (31% of their mean size), and too low in 2. On the same structures the error was 0.26 eV (30%) in HSE06-D3(BJ), 0.28 eV (33%) in rev-vdW-DF2, 0.48 eV (56%) in RPBE. Of 5 differences over 0.3 eV between those cases, r²SCAN+rVV10 had the right sign in 3, and was off by 0.45 eV (55%) on average. One reference was measured in supercritical CO₂, and one is our slope through two measured rates. No barrier of a metal precursor, or on a nitride, was checked. As a rough test of energies, one molecule's ligand exchanges in r²SCAN+rVV10 released this share of a whole cycle's measured heat, which includes the film's condensation: 72% for Al₂O₃. RPBE has no dispersion term, so can put a state that dispersion binds, as it does a large adsorbed molecule, far too high. The methods' agreement is therefore also counted without it."], "members": [{"member": "1", "note": "Its first exchange was kept to paired silanols, and so may be at another site than that exchange's own record has. It lies at whichever site of one amorphous patch its own search chose, so a difference from another member can be that of their sites.", "r²SCAN+rVV10": 0.34, "HSE06-D3(BJ)": 0.4, "rev-vdW-DF2": 0.35, "RPBE": 0.48, "ωB97M-V": 0.46}, {"member": "2", "note": "Its own record lists a doubt. Its step draws two distant sites together, and its energies may be far lower at a closer pair. Its first exchange was kept to paired silanols, and so may be at another site than that exchange's own record has. It lies at whichever site of one amorphous patch its own search chose, so a difference from another member can be that of their sites.", "r²SCAN+rVV10": 2.36, "HSE06-D3(BJ)": 2.74, "rev-vdW-DF2": 2.46, "RPBE": 3.57, "ωB97M-V": 2.35}], "agreement": {"margin": 0.03, "all methods but RPBE": {"on_each_member's_sign": {"agree": 2, "disagree": 0}, "on_each_pair's_order": {"agree": 1, "disagree": 0}}, "all methods": {"on_each_member's_sign": {"agree": 2, "disagree": 0}, "on_each_pair's_order": {"agree": 1, "disagree": 0}}, "HSE06-D3(BJ) against r²SCAN+rVV10": {"on_each_member's_sign": {"agree": 2, "disagree": 0}, "on_each_pair's_order": {"agree": 1, "disagree": 0}, "mean_difference": 0.22, "mean_absolute_difference_as_percent_of_the_mean_size": 16.3, "mean_absolute_difference_in_changes_between_members_as_percent_of_their_mean_size": 15.8}, "rev-vdW-DF2 against r²SCAN+rVV10": {"on_each_member's_sign": {"agree": 2, "disagree": 0}, "on_each_pair's_order": {"agree": 1, "disagree": 0}, "mean_difference": 0.055, "mean_absolute_difference_as_percent_of_the_mean_size": 4.1, "mean_absolute_difference_in_changes_between_members_as_percent_of_their_mean_size": 4.5}, "ωB97M-V against r²SCAN+rVV10": {"on_each_member's_sign": {"agree": 2, "disagree": 0}, "on_each_pair's_order": {"agree": 1, "disagree": 0}, "mean_difference": 0.055, "mean_absolute_difference_as_percent_of_the_mean_size": 4.8, "mean_absolute_difference_in_changes_between_members_as_percent_of_their_mean_size": 6.4}, "RPBE against r²SCAN+rVV10": {"on_each_member's_sign": {"agree": 2, "disagree": 0}, "on_each_pair's_order": {"agree": 1, "disagree": 0}, "mean_difference": 0.675, "mean_absolute_difference_as_percent_of_the_mean_size": 50.0, "mean_absolute_difference_in_changes_between_members_as_percent_of_their_mean_size": 53.0}}}, {"quantity": "the largest rise on the whole way from the reactants to the products, any desorption included, in eV", "methods_and_checks": ["Plane-wave PAW DFT on slabs in the DFT code, with no zero-point terms. A learned potential proposed the structures, r²SCAN+rVV10 converged them, and any other method is a single point on those. This sort of step missed our check against measurements. Against 4 measured apparent activation energies, of silanes with silica's OH and of water with Al–CH₃, with zero-point terms added, r²SCAN+rVV10 was off by 0.27 eV on average (31% of their mean size), and too low in 2. On the same structures the error was 0.26 eV (30%) in HSE06-D3(BJ), 0.28 eV (33%) in rev-vdW-DF2, 0.48 eV (56%) in RPBE. Of 5 differences over 0.3 eV between those cases, r²SCAN+rVV10 had the right sign in 3, and was off by 0.45 eV (55%) on average. One reference was measured in supercritical CO₂, and one is our slope through two measured rates. No barrier of a metal precursor, or on a nitride, was checked. As a rough test of energies, one molecule's ligand exchanges in r²SCAN+rVV10 released this share of a whole cycle's measured heat, which includes the film's condensation: 72% for Al₂O₃. RPBE has no dispersion term, so can put a state that dispersion binds, as it does a large adsorbed molecule, far too high. The methods' agreement is therefore also counted without it."], "members": [{"member": "1", "note": "Its first exchange was kept to paired silanols, and so may be at another site than that exchange's own record has. It lies at whichever site of one amorphous patch its own search chose, so a difference from another member can be that of their sites.", "r²SCAN+rVV10": 0.6, "HSE06-D3(BJ)": 0.53, "rev-vdW-DF2": 0.5, "RPBE": 0.48, "ωB97M-V": 0.66}, {"member": "2", "note": "Its own record lists a doubt. Its step draws two distant sites together, and its energies may be far lower at a closer pair. Its first exchange was kept to paired silanols, and so may be at another site than that exchange's own record has. It lies at whichever site of one amorphous patch its own search chose, so a difference from another member can be that of their sites.", "r²SCAN+rVV10": 2.36, "HSE06-D3(BJ)": 2.74, "rev-vdW-DF2": 2.46, "RPBE": 3.57, "ωB97M-V": 2.35}], "agreement": {"margin": 0.03, "all methods but RPBE": {"on_each_member's_sign": {"agree": 2, "disagree": 0}, "on_each_pair's_order": {"agree": 1, "disagree": 0}}, "all methods": {"on_each_member's_sign": {"agree": 2, "disagree": 0}, "on_each_pair's_order": {"agree": 1, "disagree": 0}}, "HSE06-D3(BJ) against r²SCAN+rVV10": {"on_each_member's_sign": {"agree": 2, "disagree": 0}, "on_each_pair's_order": {"agree": 1, "disagree": 0}, "mean_difference": 0.155, "mean_absolute_difference_as_percent_of_the_mean_size": 15.2, "mean_absolute_difference_in_changes_between_members_as_percent_of_their_mean_size": 25.6}, "rev-vdW-DF2 against r²SCAN+rVV10": {"on_each_member's_sign": {"agree": 2, "disagree": 0}, "on_each_pair's_order": {"agree": 1, "disagree": 0}, "mean_difference": 0.0, "mean_absolute_difference_as_percent_of_the_mean_size": 6.8, "mean_absolute_difference_in_changes_between_members_as_percent_of_their_mean_size": 11.4}, "ωB97M-V against r²SCAN+rVV10": {"on_each_member's_sign": {"agree": 2, "disagree": 0}, "on_each_pair's_order": {"agree": 1, "disagree": 0}, "mean_difference": 0.025, "mean_absolute_difference_as_percent_of_the_mean_size": 2.4, "mean_absolute_difference_in_changes_between_members_as_percent_of_their_mean_size": 4.0}, "RPBE against r²SCAN+rVV10": {"on_each_member's_sign": {"agree": 2, "disagree": 0}, "on_each_pair's_order": {"agree": 1, "disagree": 0}, "mean_difference": 0.545, "mean_absolute_difference_as_percent_of_the_mean_size": 44.9, "mean_absolute_difference_in_changes_between_members_as_percent_of_their_mean_size": 75.6}}}, {"quantity": "the reaction energy, in eV", "methods_and_checks": ["Plane-wave PAW DFT on slabs in the DFT code, with no zero-point terms. A learned potential proposed the structures, r²SCAN+rVV10 converged them, and any other method is a single point on those. This sort of step missed our check against measurements. Against 4 measured apparent activation energies, of silanes with silica's OH and of water with Al–CH₃, with zero-point terms added, r²SCAN+rVV10 was off by 0.27 eV on average (31% of their mean size), and too low in 2. On the same structures the error was 0.26 eV (30%) in HSE06-D3(BJ), 0.28 eV (33%) in rev-vdW-DF2, 0.48 eV (56%) in RPBE. Of 5 differences over 0.3 eV between those cases, r²SCAN+rVV10 had the right sign in 3, and was off by 0.45 eV (55%) on average. One reference was measured in supercritical CO₂, and one is our slope through two measured rates. No barrier of a metal precursor, or on a nitride, was checked. As a rough test of energies, one molecule's ligand exchanges in r²SCAN+rVV10 released this share of a whole cycle's measured heat, which includes the film's condensation: 72% for Al₂O₃. RPBE has no dispersion term, so can put a state that dispersion binds, as it does a large adsorbed molecule, far too high. The methods' agreement is therefore also counted without it."], "members": [{"member": "1", "note": "Its first exchange was kept to paired silanols, and so may be at another site than that exchange's own record has. It lies at whichever site of one amorphous patch its own search chose, so a difference from another member can be that of their sites.", "r²SCAN+rVV10": 0.09, "HSE06-D3(BJ)": 0.14, "rev-vdW-DF2": 0.14, "RPBE": -0.39, "ωB97M-V": 0.07}, {"member": "2", "note": "Its own record lists a doubt. Its step draws two distant sites together, and its energies may be far lower at a closer pair. Its first exchange was kept to paired silanols, and so may be at another site than that exchange's own record has. It lies at whichever site of one amorphous patch its own search chose, so a difference from another member can be that of their sites.", "r²SCAN+rVV10": 0.22, "HSE06-D3(BJ)": 0.35, "rev-vdW-DF2": 0.3, "RPBE": -0.18, "ωB97M-V": 0.15}], "agreement": {"margin": 0.03, "all methods but RPBE": {"on_each_member's_sign": {"agree": 2, "disagree": 0}, "on_each_pair's_order": {"agree": 1, "disagree": 0}}, "all methods": {"on_each_member's_sign": {"agree": 0, "disagree": 2}, "on_each_pair's_order": {"agree": 1, "disagree": 0}}, "HSE06-D3(BJ) against r²SCAN+rVV10": {"on_each_member's_sign": {"agree": 2, "disagree": 0}, "on_each_pair's_order": {"agree": 1, "disagree": 0}, "mean_difference": 0.09, "mean_absolute_difference_as_percent_of_the_mean_size": 58.1, "mean_absolute_difference_in_changes_between_members_as_percent_of_their_mean_size": 61.5}, "rev-vdW-DF2 against r²SCAN+rVV10": {"on_each_member's_sign": {"agree": 2, "disagree": 0}, "on_each_pair's_order": {"agree": 1, "disagree": 0}, "mean_difference": 0.065, "mean_absolute_difference_as_percent_of_the_mean_size": 41.9, "mean_absolute_difference_in_changes_between_members_as_percent_of_their_mean_size": 23.1}, "ωB97M-V against r²SCAN+rVV10": {"on_each_member's_sign": {"agree": 2, "disagree": 0}, "on_each_pair's_order": {"agree": 1, "disagree": 0}, "mean_difference": -0.045, "mean_absolute_difference_as_percent_of_the_mean_size": 29.0, "mean_absolute_difference_in_changes_between_members_as_percent_of_their_mean_size": 38.5}, "RPBE against r²SCAN+rVV10": {"on_each_member's_sign": {"agree": 0, "disagree": 2}, "on_each_pair's_order": {"agree": 1, "disagree": 0}, "mean_difference": -0.44, "mean_absolute_difference_as_percent_of_the_mean_size": 283.9, "mean_absolute_difference_in_changes_between_members_as_percent_of_their_mean_size": 61.5}}}]}